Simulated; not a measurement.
{"formula": "TlPaTiO5", "space_group": "C2/c", "property": "band gap under pressure", "method": {"name": "r²SCAN, from cells of slightly less and more volume with the shape and atoms relaxed, at 0 K", "program": "dft", "known_error": "In our tests of r²SCAN on nine mostly stiff crystals without moments, the gap's dE/d ln V was on average 1.0 eV from the measured one and its dE/dP 7 meV per GPa, though a soft crystal's error per GPa can be many times that."}, "notes": ["The slopes leave out spin–orbit coupling, which can change them.", "The remaining notes are on the crystal's structure and ground state.", "Few compounds of Pa have been made, so a missing competing phase is likelier than usual.", "Where empty 5f levels set the gap, that in r²SCAN can be far narrower than a hybrid functional's, and we haven't tested it against measurement.", "With spin–orbit coupling a gap in r²SCAN is usually too narrow, so it needn't be nearer the real one than the gap without."], "caution": "Some of these results are doubtful; see the notes after them.", "structure": {"cell": {"a": 7.589, "b": 9.993, "c": 8.116, "beta": 115.79}, "sites": [["Tl", "4e", 0, 0.3309, 0.25], ["Pa", "4a", 0, 0, 0], ["Ti", "4e", 0, 0.6883, 0.25], ["O", "4e", 0, 0.0636, 0.25], ["O", "8f", 0.0828, 0.2032, 0.6147], ["O", "8f", 0.1981, 0.4214, 0.8951]], "relaxed_in": "r²SCAN", "starting_structure": "a calculated one from the Alexandria database"}, "values": {"gap_slope_with_pressure_meV_per_GPa": null, "gap_slope_with_log_volume_eV": null, "least_direct_gap_slope_with_log_volume_eV": null, "hydrostatic_bulk_modulus_GPa": 73.7}, "ground_state": {"method": "r²SCAN", "program": "dft", "energy_above_hull_meV_per_atom": 37, "band_gap_eV": 3.23, "band_gap_with_spin_orbit_eV": 3.09, "magnetic_order": "none"}, "notes_on_the_results": {"notes": ["With 2% less and more volume (steps of 0.02 in ln V), and the shape and atoms relaxed, the pressure changes by +1.51 and −1.44 GPa, which is a bulk modulus of 73.7 GPa. Each 1% of volume changes a by 0.56%, b by 0.15% and c by 0.41%, and the angles too.", "The r²SCAN gap changes by −61 meV when squeezed and by +50 meV when stretched. Those make no single slope. The squeezed side alone gives a dE/d ln V of 3.03 eV and the stretched side 2.48, and neither counts as a result.", "The least direct gap changes by −61 meV when squeezed and by +50 meV when stretched. Those make no single slope. The squeezed side alone gives a dE/d ln V of 3.03 eV and the stretched side 2.48, and neither counts as a result.", "Its elastic constants didn't settle whether the structure is mechanically stable, and these results are for it with its symmetry kept."]}, "run_times": {"this_property": ["r²SCAN relaxation in a fixed cell, 9 runs (16 atoms, 150 k-points): from 14 s (2 steps) to 40 s (5 steps) on 16 vCPUs, summing to 4.0 min.", "r²SCAN single point with band energies, 3 runs (16 atoms, 36 k-points, bands at 56 k-points): 8 to 12 s each on 16 vCPUs (Intel Xeon), summing to 29 s.", "Together these used 71 vCPU-minutes."]}}